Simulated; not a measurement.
{"material": "amorphous Ca₀.₆Ga₀.₄O₁.₂ on monolayer MoS₂", "family": "amorphous insulators on monolayer channels", "design": {"channel": "MoS2", "host": "Ca", "guest": "Ga", "share": 0.4, "nitrogen": 0}, "what": "one periodic stack of amorphous Ca₀.₆Ga₀.₄O₁.₂ and monolayer MoS₂, with two interfaces", "formula": "Ca36Ga24Mo12H8O76S24", "method": "A stack is periodic, with one perfect trigonal prismatic sheet of 12 formula units between the two faces of a film of the insulator. The film was melted and quenched alone by the learned potential PET-MAD, with every mass set to 25 u, and four hydrogens on each face, which extra anions balance (two H₂O in an oxide). Restraints kept it within 21 Å, the anions apart, and each hydrogen on an anion near its face. That potential, with D3's dispersion, laid the sheet on the film and set the stack's height. Then r²SCAN+rVV10 relaxed its atoms for up to about eight steps at Γ, and r²SCAN at one other k-point lined up the sheet and the film's middle by the potentials at their atoms. The insulator's edges are medians over 6 cells of the glass alone, which PET-MAD quenched and r²SCAN relaxed. They are from PBE0 with 1/ε∞ of exact exchange, in one snapshot of PET-MAD's zero-point and 300 K vibrations. The sheet is cut from the 2H crystal, as r²SCAN+rVV10 relaxes that. Its edges are the free sheet's in HSE06, each moved as spin–orbit coupling moves r²SCAN's. The code is our DFT code, but for the crystal, the spin–orbit shifts and the glass's ε∞, which are VASP's.", "check_against_measurements": {"summary": "This method failed its check, against 20 barriers for holes by photoemission on MoS₂ and WS₂ of one or more layers. A change of insulator was 1.31 eV off (root mean square), where 0.5 was allowed and predicting no change gives 1.28. The values were 1.0 eV off, and the worst, one each of TiO₂ and ZnO, 2.5 eV. Three changes of channel on silica were 0.95 eV off, against 0.57. Six conduction edges by internal photoemission were from 0.4 eV too low to 1.4 eV too high. These figures are from before hydrogen was tethered to the anions in the melt. The channel's gap, which the barrier for electrons subtracts, is unchecked, as are the density, the permittivity and the bonds.", "properties": {}}, "caveats": ["The barriers rest on the dipoles of the film's faces, which the potential and the assumed amount of hydrogen set, and the standard errors leave that out. The potential feels no long-range field, and nothing keeps a film unpolarised. So a stack's barriers are for the film's middle, between faces whose own can differ by 2 eV. An insulator that is grown on a sheet may meet it quite differently, and its screening of the sheet's gap isn't included.", "A stack has a gap if r²SCAN gives it over 0.3 eV at its one k-point. The others are averaged in, and the mean is unsound if they are the majority.", "By our own rule, a cell is partly crystallised if its cations' strongest Bragg peak is over half a perfect crystal's. Glassy ones have 0.15 to 0.4 of it, and some lie between.", "The hybrid's gaps of these glasses can miss those of real films by about 2 eV either way. Silica's is 9.9 eV against a measured 8.9 (Afanas'ev and Stesmans, 2000).", "The quick quench leaves defects in some films, such as molecules of water, or silicon with under four anions."], "this_stack": {"electron_barrier_ev": 3.061, "hole_barrier_ev": 0.271, "r2scan_gap_at_one_k_point_ev": 0.85}, "mean_of_all_stacks": {"electron_barrier_ev": 2.631, "hole_barrier_ev": 0.701, "percent_with_a_gap": 100.0}, "partly_crystallised": false, "strongest_bragg_peak_of_the_cations": 0.196, "closest_pair_across_without_hydrogen": {"atoms": "S–O", "angstrom": 2.82}, "hydrogens_on_no_anion": 0, "oxygens_with_two_or_more_hydrogens": 0, "quench_ps": 15.9, "structure_from_learned_potential": {"lattice_angstrom": [[11.0, 0.0, 0.0], [-5.5, 9.526, 0.0], [0.0, 0.0, 26.26]], "sites_fractional": [["Mo", 0.1654, 0.6651, 0.0539], ["S", 0.8341, 0.3338, 0.996], ["S", 0.8328, 0.3324, 0.1131], ["Mo", 0.331, 0.9964, 0.0542], ["S", 0.9992, 0.6646, 0.9947], ["S", 0.9994, 0.6657, 0.1132], ["Mo", 0.1657, 0.1633, 0.052], ["S", 0.8335, 0.8313, 0.9936], ["S", 0.8308, 0.8305, 0.1119], ["Mo", 0.3327, 0.5003, 0.0515], ["S", 0.9992, 0.1654, 0.9937], ["S", 0.9997, 0.164, 0.111], ["Mo", 0.4987, 0.8309, 0.053], ["S", 0.1642, 0.4999, 0.9938], ["S", 0.1685, 0.4993, 0.1125], ["Mo", 0.5001, 0.3319, 0.0526], ["S", 0.1665, 0.9965, 0.9939], ["S", 0.1652, 0.9995, 0.1126], ["Mo", 0.6654, 0.6647, 0.0526], ["S", 0.3325, 0.3317, 0.993], ["S", 0.3318, 0.3336, 0.1095], ["Mo", 0.8323, 0.9967, 0.0527], ["S", 0.4999, 0.6663, 0.9929], ["S", 0.498, 0.6636, 0.1114], ["Mo", 0.6666, 0.1644, 0.0541], ["S", 0.3307, 0.8307, 0.9945], ["S", 0.3329, 0.8309, 0.1132], ["Mo", 0.8329, 0.4999, 0.0543], ["S", 0.4993, 0.1612, 0.9958], ["S", 0.4991, 0.1659, 0.1127], ["Mo", 0.9992, 0.8314, 0.0534], ["S", 0.6681, 0.498, 0.994], ["S", 0.6642, 0.4989, 0.1128], ["Mo", 0.0008, 0.3329, 0.0539], ["S", 0.6663, 0.9989, 0.9938], ["S", 0.6666, 0.9972, 0.1126], ["O", 0.1558, 0.0548, 0.5146], ["Ca", 0.9396, 0.422, 0.499], ["O", 0.3187, 0.8957, 0.5173], ["O", 0.9696, 0.1391, 0.7554], ["O", 0.5107, 0.795, 0.703], ["Ga", 0.4098, 0.6079, 0.7278], ["O", 0.974, 0.3438, 0.2092], ["O", 0.2008, 0.6419, 0.6425], ["Ga", 0.5587, 0.1482, 0.776], ["O", 0.4687, 0.1683, 0.5573], ["Ca", 0.9738, 0.5976, 0.608], ["O", 0.5235, 0.7044, 0.222], ["Ga", 0.2855, 0.6476, 0.8352], ["Ga", 0.5676, 0.6882, 0.8269], ["O", 0.4791, 0.0786, 0.3474], ["Ca", 0.5688, 0.6929, 0.538], ["Ca", 0.3719, 0.163, 0.2814], ["Ga", 0.8889, 0.2565, 0.7581], ["O", 0.2411, 0.2098, 0.8069], ["O", 0.4261, 0.4714, 0.5767], ["O", 0.4407, 0.4468, 0.442], ["O", 0.9273, 0.3042, 0.691], ["O", 0.2248, 0.4792, 0.3907], ["O", 0.8984, 0.0726, 0.432], ["Ga", 0.3305, 0.0726, 0.5103], ["O", 0.055, 0.6545, 0.4511], ["O", 0.4048, 0.0593, 0.7342], ["O", 0.3229, 0.4465, 0.6892], ["O", 0.8194, 0.4131, 0.569], ["O", 0.122, 0.7693, 0.7549], ["Ga", 0.0549, 0.443, 0.2662], ["Ca", 0.072, 0.5288, 0.7097], ["Ca", 0.1533, 0.027, 0.6021], ["Ga", 0.2723, 0.7795, 0.5893], ["O", 0.4472, 0.79, 0.5791], ["Ca", 0.3186, 0.8294, 0.7084], ["O", 0.7714, 0.6851, 0.272], ["O", 0.8622, 0.9485, 0.3381], ["Ca", 0.5654, 0.0193, 0.5383], ["O", 0.7367, 0.0872, 0.2842], ["Ca", 0.5052, 0.3026, 0.386], ["O", 0.9484, 0.9877, 0.228], ["O", 0.3067, 0.808, 0.4091], ["Ca", 0.7461, 0.273, 0.2409], ["O", 0.0505, 0.2663, 0.5965], ["O", 0.385, 0.1192, 0.443], ["O", 0.1571, 0.704, 0.852], ["Ga", 0.8434, 0.8681, 0.6068], ["Ca", 0.9256, 0.7831, 0.5117], ["Ca", 0.2203, 0.4811, 0.5753], ["Ga", 0.2858, 0.4643, 0.4569], ["Ga", 0.8672, 0.7936, 0.8037], ["O", 0.5983, 0.3469, 0.2809], ["Ca", 0.4488, 0.7071, 0.3913], ["Ca", 0.9927, 0.1412, 0.5223], ["O", 0.4998, 0.0646, 0.2384], ["Ca", 0.002, 0.3715, 0.877], ["O", 0.5641, 0.3843, 0.6565], ["Ga", 0.7752, 0.1368, 0.451], ["O", 0.6231, 0.0406, 0.6291], ["O", 0.2097, 0.6187, 0.2714], ["O", 0.3233, 0.2975, 0.2262], ["Ca", 0.6154, 0.4099, 0.5628], ["O", 0.9034, 0.3991, 0.307], ["Ca", 0.7246, 0.8642, 0.2638], ["Ca", 0.787, 0.5266, 0.3203], ["O", 0.4812, 0.0577, 0.8391], ["O", 0.7034, 0.4981, 0.3986], ["Ga", 0.0186, 0.6295, 0.8031], ["Ca", 0.0848, 0.2202, 0.219], ["Ca", 0.2393, 0.9453, 0.8165], ["O", 0.5725, 0.5627, 0.8755], ["O", 0.9566, 0.8513, 0.4313], ["O", 0.7563, 0.2689, 0.8822], ["Ga", 0.3943, 0.664, 0.2694], ["Ca", 0.7682, 0.9348, 0.7251], ["O", 0.7007, 0.5977, 0.5086], ["O", 0.1305, 0.3684, 0.4947], ["O", 0.7386, 0.8488, 0.8214], ["Ga", 0.0481, 0.1164, 0.8154], ["O", 0.1712, 0.945, 0.3639], ["O", 0.9462, 0.1572, 0.8597], ["Ca", 0.0074, 0.8155, 0.6924], ["O", 0.8543, 0.6243, 0.8213], ["O", 0.5869, 0.0059, 0.4453], ["Ca", 0.2438, 0.8153, 0.3172], ["Ga", 0.6382, 0.5759, 0.4426], ["O", 0.5115, 0.5627, 0.7729], ["Ga", 0.2679, 0.3913, 0.3381], ["Ca", 0.7115, 0.5278, 0.7206], ["Ca", 0.3382, 0.3609, 0.8702], ["Ga", 0.5565, 0.0142, 0.3], ["O", 0.1435, 0.6353, 0.5435], ["Ca", 0.8357, 0.2401, 0.6105], ["O", 0.2707, 0.9171, 0.6308], ["O", 0.1989, 0.9343, 0.2551], ["Ca", 0.384, 0.2834, 0.7415], ["O", 0.599, 0.3312, 0.7755], ["O", 0.2757, 0.6287, 0.7624], ["Ga", 0.0607, 0.7817, 0.4009], ["O", 0.9629, 0.4326, 0.7936], ["O", 0.4726, 0.7756, 0.8467], ["O", 0.1063, 0.3164, 0.2984], ["Ca", 0.6801, 0.419, 0.853], ["Ga", 0.2404, 0.7255, 0.4796], ["O", 0.8208, 0.7678, 0.7361], ["Ca", 0.6962, 0.0266, 0.854], ["O", 0.4674, 0.825, 0.3134], ["Ca", 0.9874, 0.8634, 0.2958], ["O", 0.0137, 0.6769, 0.3424], ["O", 0.2331, 0.4825, 0.8671], ["O", 0.365, 0.6518, 0.4791], ["Ca", 0.8986, 0.1784, 0.3444], ["O", 0.0349, 0.9413, 0.8212], ["O", 0.9643, 0.7943, 0.5983], ["O", 0.469, 0.2586, 0.8886], ["O", 0.6549, 0.749, 0.4242], ["O", 0.2823, 0.1983, 0.6568], ["O", 0.2942, 0.2455, 0.3522], ["Ga", 0.4341, 0.9973, 0.4123], ["O", 0.8213, 0.907, 0.5409], ["O", 0.8589, 0.3024, 0.4168], ["Ga", 0.5621, 0.8512, 0.6358], ["O", 0.7993, 0.1749, 0.5197], ["O", 0.7072, 0.1143, 0.7715], ["O", 0.4244, 0.5466, 0.313], ["Ga", 0.8257, 0.8926, 0.404], ["Ca", 0.0846, 0.2236, 0.6764], ["O", 0.9512, 0.9912, 0.6573], ["O", 0.912, 0.5843, 0.687], ["Ca", 0.1607, 0.0913, 0.4167], ["O", 0.6621, 0.7601, 0.6271], ["Ga", 0.4037, 0.3877, 0.6381], ["Ca", 0.5568, 0.5165, 0.246], ["Ca", 0.4671, 0.1345, 0.6468], ["Ca", 0.0236, 0.4969, 0.3816], ["H", 0.4637, 0.9918, 0.2131], ["H", 0.9481, 0.9361, 0.1983], ["H", 0.3487, 0.2836, 0.1924], ["H", 0.2015, 0.9142, 0.2197], ["H", 0.4828, 0.1326, 0.8613], ["H", 0.4676, 0.2327, 0.9235], ["H", 0.592, 0.6053, 0.9088], ["H", 0.7105, 0.2463, 0.9148]]}, "structure_after_r2scan": {"lattice_angstrom": [[11.0, 0.0, 0.0], [-5.5, 9.526, 0.0], [0.0, 0.0, 26.26]], "sites_fractional": [["Mo", 0.1001, 0.6567, 0.0561], ["S", 0.7655, 0.3249, 0.0003], ["S", 0.7693, 0.3238, 0.1182], ["Mo", 0.2662, 0.989, 0.0572], ["S", 0.9307, 0.6551, 0.9978], ["S", 0.9364, 0.6593, 0.1171], ["Mo", 0.0995, 0.1563, 0.0554], ["S", 0.7659, 0.8229, 0.9975], ["S", 0.7662, 0.8233, 0.1169], ["Mo", 0.2667, 0.4921, 0.0545], ["S", 0.9324, 0.1572, 0.9968], ["S", 0.9346, 0.157, 0.1157], ["Mo", 0.4335, 0.8228, 0.0564], ["S", 0.0979, 0.4898, 0.9958], ["S", 0.1023, 0.492, 0.1156], ["Mo", 0.4331, 0.3231, 0.0578], ["S", 0.1, 0.9885, 0.9968], ["S", 0.1004, 0.9912, 0.1157], ["Mo", 0.5988, 0.6572, 0.0576], ["S", 0.2689, 0.3233, 0.9962], ["S", 0.2634, 0.3256, 0.1143], ["Mo", 0.7671, 0.99, 0.0569], ["S", 0.4355, 0.6587, 0.9961], ["S", 0.4303, 0.6556, 0.116], ["Mo", 0.6006, 0.1564, 0.0588], ["S", 0.2671, 0.8238, 0.9969], ["S", 0.2665, 0.8218, 0.1163], ["Mo", 0.7671, 0.4914, 0.0591], ["S", 0.4346, 0.1558, 0.9996], ["S", 0.4319, 0.1552, 0.1175], ["Mo", 0.9329, 0.8234, 0.0568], ["S", 0.6008, 0.4898, 0.9991], ["S", 0.5984, 0.491, 0.118], ["Mo", 0.935, 0.3245, 0.0573], ["S", 0.6011, 0.9922, 0.9977], ["S", 0.5999, 0.9872, 0.117], ["O", 0.1715, 0.0549, 0.5137], ["Ca", 0.9518, 0.4212, 0.4984], ["O", 0.3347, 0.8976, 0.5159], ["O", 0.983, 0.1415, 0.7544], ["O", 0.5255, 0.7938, 0.7033], ["Ga", 0.4234, 0.6085, 0.7291], ["O", 0.9913, 0.3423, 0.2069], ["O", 0.2179, 0.6448, 0.6438], ["Ga", 0.5742, 0.1554, 0.7758], ["O", 0.4861, 0.1696, 0.5559], ["Ca", 0.9877, 0.5946, 0.6096], ["O", 0.5428, 0.7073, 0.2183], ["Ga", 0.2993, 0.6462, 0.8366], ["Ga", 0.5842, 0.7005, 0.8291], ["O", 0.4941, 0.079, 0.3462], ["Ca", 0.5864, 0.6946, 0.537], ["Ca", 0.3875, 0.1617, 0.2822], ["Ga", 0.9015, 0.2582, 0.7554], ["O", 0.2539, 0.1992, 0.8011], ["O", 0.4428, 0.4734, 0.5753], ["O", 0.457, 0.4504, 0.44], ["O", 0.9405, 0.3044, 0.6883], ["O", 0.244, 0.4855, 0.3879], ["O", 0.9159, 0.0744, 0.4309], ["Ga", 0.3464, 0.0742, 0.5091], ["O", 0.0694, 0.6539, 0.4506], ["O", 0.4204, 0.0673, 0.7335], ["O", 0.3416, 0.4481, 0.69], ["O", 0.8333, 0.4122, 0.5691], ["O", 0.1441, 0.7836, 0.7591], ["Ga", 0.0735, 0.4447, 0.2642], ["Ca", 0.0897, 0.5265, 0.7097], ["Ca", 0.1688, 0.0261, 0.6008], ["Ga", 0.2863, 0.779, 0.5899], ["O", 0.4601, 0.7881, 0.5782], ["Ca", 0.3355, 0.8332, 0.7098], ["O", 0.7892, 0.6868, 0.2703], ["O", 0.8811, 0.9495, 0.3375], ["Ca", 0.5784, 0.0168, 0.5368], ["O", 0.7542, 0.088, 0.2838], ["Ca", 0.521, 0.3056, 0.386], ["O", 0.9609, 0.9865, 0.2265], ["O", 0.3182, 0.8088, 0.4076], ["Ca", 0.7629, 0.2747, 0.2418], ["O", 0.0666, 0.2687, 0.5943], ["O", 0.4007, 0.121, 0.4418], ["O", 0.1477, 0.6634, 0.8572], ["Ga", 0.859, 0.8671, 0.6058], ["Ca", 0.9448, 0.7808, 0.5107], ["Ca", 0.2366, 0.4822, 0.5721], ["Ga", 0.3011, 0.4666, 0.4545], ["Ga", 0.8796, 0.7977, 0.8033], ["O", 0.6163, 0.348, 0.2794], ["Ca", 0.4673, 0.7151, 0.3917], ["Ca", 0.0089, 0.1414, 0.5202], ["O", 0.5178, 0.0666, 0.2375], ["Ca", 0.0282, 0.3876, 0.8726], ["O", 0.578, 0.3861, 0.6578], ["Ga", 0.7891, 0.1355, 0.4493], ["O", 0.6373, 0.0375, 0.6287], ["O", 0.2276, 0.6215, 0.2659], ["O", 0.3431, 0.2946, 0.2234], ["Ca", 0.6315, 0.4113, 0.5616], ["O", 0.9226, 0.4012, 0.3052], ["Ca", 0.7402, 0.8648, 0.2644], ["Ca", 0.8048, 0.5285, 0.3193], ["O", 0.4973, 0.0658, 0.8392], ["O", 0.72, 0.5006, 0.3972], ["Ga", 0.034, 0.6338, 0.8024], ["Ca", 0.1036, 0.2179, 0.2178], ["Ca", 0.2581, 0.9796, 0.8113], ["O", 0.6078, 0.5818, 0.876], ["O", 0.976, 0.8525, 0.4302], ["O", 0.7821, 0.2794, 0.8834], ["Ga", 0.4124, 0.6662, 0.2663], ["Ca", 0.7824, 0.9374, 0.7229], ["O", 0.7174, 0.5983, 0.5074], ["O", 0.1449, 0.3709, 0.492], ["O", 0.7526, 0.8588, 0.8186], ["Ga", 0.0613, 0.1199, 0.8147], ["O", 0.1883, 0.9468, 0.3617], ["O", 0.9642, 0.166, 0.8589], ["Ca", 0.0245, 0.8187, 0.6926], ["O", 0.8681, 0.6276, 0.8186], ["O", 0.6008, 0.0026, 0.4426], ["Ca", 0.26, 0.8145, 0.3152], ["Ga", 0.6549, 0.5781, 0.4414], ["O", 0.515, 0.5616, 0.7789], ["Ga", 0.2865, 0.3949, 0.3363], ["Ca", 0.7307, 0.5307, 0.7217], ["Ca", 0.3814, 0.3833, 0.8515], ["Ga", 0.5737, 0.0157, 0.2997], ["O", 0.1566, 0.6374, 0.544], ["Ca", 0.8495, 0.2356, 0.6082], ["O", 0.2888, 0.9195, 0.6308], ["O", 0.2149, 0.9357, 0.2533], ["Ca", 0.4011, 0.2806, 0.7351], ["O", 0.6106, 0.3372, 0.7773], ["O", 0.2899, 0.6321, 0.7635], ["Ga", 0.0816, 0.7836, 0.3999], ["O", 0.9733, 0.4329, 0.7903], ["O", 0.4834, 0.7806, 0.8499], ["O", 0.1258, 0.3188, 0.2956], ["Ca", 0.7051, 0.4267, 0.8534], ["Ga", 0.2537, 0.7257, 0.4797], ["O", 0.8351, 0.771, 0.7354], ["Ca", 0.7187, 0.0393, 0.8522], ["O", 0.4846, 0.8251, 0.3111], ["Ca", 0.0048, 0.8646, 0.296], ["O", 0.0316, 0.6777, 0.3413], ["O", 0.259, 0.4805, 0.8669], ["O", 0.379, 0.653, 0.4781], ["Ca", 0.9176, 0.179, 0.3439], ["O", 0.0431, 0.9436, 0.8249], ["O", 0.9792, 0.7917, 0.5984], ["O", 0.4894, 0.2727, 0.8883], ["O", 0.6721, 0.7513, 0.4232], ["O", 0.2977, 0.2008, 0.6538], ["O", 0.3107, 0.248, 0.351], ["Ga", 0.4475, 0.9977, 0.4112], ["O", 0.8403, 0.9072, 0.5397], ["O", 0.8733, 0.3009, 0.4148], ["Ga", 0.5737, 0.8472, 0.6353], ["O", 0.8123, 0.1736, 0.5179], ["O", 0.7199, 0.1189, 0.7701], ["O", 0.4415, 0.5469, 0.3088], ["Ga", 0.8444, 0.8938, 0.4039], ["Ca", 0.0985, 0.2235, 0.6741], ["O", 0.9669, 0.9914, 0.6563], ["O", 0.9337, 0.5897, 0.6899], ["Ca", 0.176, 0.092, 0.415], ["O", 0.677, 0.76, 0.6259], ["Ga", 0.42, 0.3918, 0.6368], ["Ca", 0.5736, 0.5161, 0.2449], ["Ca", 0.4852, 0.1352, 0.6446], ["Ca", 0.0387, 0.4969, 0.3813], ["H", 0.4823, 0.9913, 0.2131], ["H", 0.9649, 0.9278, 0.2002], ["H", 0.3749, 0.2702, 0.1929], ["H", 0.2197, 0.9161, 0.218], ["H", 0.5008, 0.1399, 0.8619], ["H", 0.4719, 0.2416, 0.9232], ["H", 0.6176, 0.6149, 0.9105], ["H", 0.7329, 0.255, 0.9155]]}, "definitions": "The barrier for holes is the channel's valence edge less the insulator's, and that for electrons is the insulator's conduction edge less the channel's. By our own rule, the glass's valence edge passes over one filled level for every 20 anions, which in oxides usually puts it 0.2 to 0.7 eV under the highest, and with nitrogen can put it further. Its conduction edge passes over up to as many empty levels that are spread over fewer than ten atoms.", "run_times": ["r²SCAN and HSE06 on the channel in our DFT code, 2 runs (3 to 12 atoms): 8 to 30 s each on 16 vCPUs (AMD EPYC, Intel Xeon).", "melt, quench and vibrations of the glass with PET-MAD, 6 runs (121 atoms): 2,902 to 3,726 s each on 4 vCPUs (AMD EPYC).", "r²SCAN relaxation of the glass in our DFT code, 6 runs (121 atoms): 150 to 550 s each on 16 vCPUs (AMD EPYC, Intel Xeon).", "levels of the glass in our DFT code, once with HSE06 and twice with dielectric-dependent PBE0, 6 runs (121 atoms): 398 to 678 s each on 16 vCPUs (AMD EPYC, Intel Xeon).", "melt and quench of the film with PET-MAD, 16 runs (144 atoms): 1,840 to 4,546 s each on 4 vCPUs (AMD EPYC).", "relaxation of the sheet on the film with PET-MAD and D3, 16 runs (180 atoms): 439 to 1,030 s each on 4 vCPUs (AMD EPYC).", "r²SCAN+rVV10 relaxation of the stack in our DFT code, 16 runs (180 atoms): 79 to 200 s each on 16 vCPUs (AMD EPYC, Intel Xeon)."]}